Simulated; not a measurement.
{"material": "amorphous SiO₂/largely crystalline HfO₂ with an oxide layer of 50% Dy and 50% La, at 3.6×10¹⁴ cations/cm²", "family": "thinner and thicker dipole layers between amorphous silica and largely crystalline hafnia", "design": {"dopant": "La", "codopant": "Dy", "share": 50, "cations": 4}, "added_cations_1e14_per_cm2": {"Dy": 1.81, "La": 1.81}, "method": "Learned potentials made this structure. NEP89 quenched the two films, and PET-MAD relaxed them, and then, with every mass set to 25 u, melted the middle of the stack at 5000 K, held it at 3200 K for 4.5 ps, cooled it to 1400 K in 9 ps and then to 100 K, and relaxed it. r²SCAN in our DFT code at 500 eV (PAW, Γ point, dipole correction) then relaxed it for up to 12 steps, towards 0.12 eV/Å. Atoms tagged 0 stayed where the potentials put them, and those tagged 2 moved as one body. The undoped stacks' and crystalline oxides' values were calculated beforehand in our DFT code, with the same PAW files. A threshold shift is the vacuum step of a blank, which is the same stack with a layer of HfO₂, less this stack's. The learned potential is poor for open 4f shells, so it melted Y in place of Dy, and only the DFT relaxation tells the two apart. There Dy is trivalent, with its 4f electrons held in the core, so their levels are left out of the gap. The blank's layer has as many cations as this one. What HSE06 adds to the blank is taken from a blank with eight. No cell was tested for whether bonds still join the silica to the hafnia.", "check_against_measurements": "At this dose the method failed its check. With La, Al and Y, mean shifts from the blank were 0.165 V off, where predicting no shift gives 0.166, though the three came out in the measured order. From the stack with no layer, which wasn't the check's zero, they were 0.05 V off. The measured values were interpolated or scaled from other doses, and the other elements and quantities are unchecked at this one. Measured with Dy alone, in other stacks: about −0.25 V from a 1 nm cap, of which an unknown share reached the interface (Van Elshocht et al., Journal of Vacuum Science and Technology B 27, 209, 2009). Measured with La alone, in other stacks: −55 mV for each 10¹⁴/cm² (Suarez-Segovia et al., IEEE Electron Device Letters), and −0.35 V from a cap of unknown dose (Sato et al., VLSI Symposium 2008).", "limits": "There is no silicon channel, gate metal or fixed charge, and the layer was put at the interface by hand. The potentials have no explicit long-range electrostatics. PET-MAD's energies favour large dipoles more than r²SCAN's do, so it probably exaggerates differences between layers. The slab's free faces can set its gap. The melt's height is fixed by an assumed volume for each oxide, which the added thickness mostly repeats.", "note": "This is one small glass. Its step scatters from glass to glass by 0.6 to 1.2 V, depending on the layer, so only the mean of many is a prediction. A state's shares are as our DFT code divides it among the atoms, and another division would give other shares.", "caution": "Some of these results are doubtful; see the notes after them.", "zero_of_the_shifts": "The blank only adds HfO₂ to HfO₂, which should shift nothing, yet its vacuum step lies 0.21 ± 0.05 V from that of the stack with no layer, for an unknown cause. So the zero of these shifts is unsure by about that much, and those from the blank were mostly more negative than the measured ones.", "threshold_shift_of_all_cells_V": {"mean": -0.312, "standard_error": 0.072, "cells": 128, "mean_from_the_stack_with_no_layer": -0.099}, "r2SCAN": {"vacuum_step_hafnia_less_silica_eV": -2.429, "slab_gap_eV": 3.615, "highest_filled_state_shares": {"Si": 0.03, "O": 0.96, "Hf": 0.0, "La": 0.0, "Dy": 0.01}, "lowest_empty_state_shares": {"Si": 0.0, "O": 0.46, "Hf": 0.54, "La": 0.0, "Dy": 0.0}, "threshold_shift_V": 0.717, "largest_force_left_eV_per_angstrom": 0.062, "dopants": {"Dy": {"effective_coordination_number": 4.14, "oxygen_bond_angstrom": 2.206, "share_of_its_oxygens_on_Si": 0.67, "share_of_its_oxygens_on_Hf": 0.44}, "La": {"effective_coordination_number": 5.85, "oxygen_bond_angstrom": 2.468, "share_of_its_oxygens_on_Si": 0.64, "share_of_its_oxygens_on_Hf": 0.5}}, "Si_O_Si_bridges": 41, "oxygens_on_one_Si": 14, "O_O_bonds": 0}, "structure_from_the_learned_potentials": {"cell_angstrom": [10.5, 10.5, 29.0], "elements": "Si O Si O O O O Si Si Si O Si Si O O O O O Si O O O Si Si O O Si O O Si Si O Si O O O O O Si O O Si O O O O O Si Si O O O O Si Si O O O O O O Si Si O O O O Si O Si O O O Hf Hf O Hf Hf O Hf Hf O O O O O O O O O Hf Hf Hf O O O O O O O Hf Hf Hf Hf O O O O Hf O O O Hf O O Hf O O O O O Hf O O O O O Hf O O O O Hf O Hf Hf Hf Hf O O O O O Hf La O O O Dy Dy O O La O", "tags": "1111100100001101100111010101011000010011100001010010110000011100101110112221112112112111112221111212111212121111121222121121221211121111121112211111111111", "positions_angstrom": [[6.492, 6.491, 10.172], [9.224, 9.696, 13.584], [5.239, 4.056, 11.439], [5.035, 4.138, 13.032], [6.976, 0.648, 9.678], [4.228, 0.771, 6.4], [3.615, 0.023, 8.754], [0.779, 5.643, 10.159], [8.544, 1.323, 6.516], [1.654, 8.799, 7.02], [7.317, 7.693, 6.497], [6.32, 3.353, 6.552], [6.387, 8.519, 13.504], [8.132, 2.819, 10.34], [10.498, 6.438, 8.941], [5.495, 1.825, 14.808], [10.303, 5.564, 11.405], [3.289, 8.769, 6.851], [4.272, 9.977, 7.369], [6.128, 9.622, 14.715], [10.351, 2.079, 11.975], [6.949, 9.448, 12.293], [1.027, 1.058, 6.231], [6.692, 2.238, 9.598], [3.034, 5.487, 8.417], [5.581, 2.638, 10.714], [7.544, 6.204, 7.14], [7.507, 7.266, 11.11], [8.376, 9.32, 8.38], [2.147, 10.42, 13.967], [8.769, 2.577, 11.831], [3.107, 3.1, 7.526], [0.102, 6.146, 7.361], [7.594, 2.522, 5.967], [7.888, 10.376, 6.1], [8.064, 1.295, 12.607], [9.104, 5.886, 6.832], [1.35, 9.315, 8.562], [1.318, 1.366, 11.753], [9.136, 10.283, 10.766], [2.152, 6.494, 10.552], [2.081, 4.222, 8.061], [1.308, 1.248, 7.837], [0.946, 4.78, 7.054], [2.177, 1.953, 5.453], [2.455, 2.366, 12.185], [8.712, 1.345, 8.16], [5.033, 0.278, 15.013], [7.343, 9.203, 7.1], [6.665, 4.953, 6.559], [3.501, 5.929, 16.374], [1.139, 9.95, 5.973], [4.517, 0.165, 16.538], [3.533, 5.939, 9.897], [8.544, 0.18, 9.284], [5.803, 9.532, 7.492], [6.145, 2.661, 8.03], [0.892, 7.412, 6.712], [7.179, 6.339, 8.718], [8.612, 3.741, 12.922], [1.245, 4.156, 9.507], [1.371, 9.084, 16.317], [2.012, 0.276, 8.948], [4.918, 3.121, 5.715], [3.924, 4.6, 10.707], [10.025, 1.533, 5.871], [1.464, 0.924, 10.245], [8.373, 10.216, 12.271], [6.499, 5.05, 11.035], [3.613, 2.255, 6.226], [4.893, 6.866, 9.93], [3.763, 0.187, 13.962], [2.02, 9.689, 21.698], [9.026, 8.018, 22.828], [0.287, 5.581, 21.22], [10.305, 9.532, 16.272], [8.995, 2.71, 20.694], [7.175, 5.747, 17.259], [9.035, 4.592, 21.726], [1.412, 5.684, 15.66], [5.399, 7.872, 18.973], [7.276, 6.773, 22.956], [1.509, 7.568, 16.926], [7.252, 1.223, 20.446], [5.524, 1.626, 22.403], [1.986, 10.155, 17.355], [7.331, 6.65, 19.274], [2.576, 5.182, 14.182], [1.628, 4.741, 17.691], [3.933, 3.129, 16.565], [3.767, 0.29, 22.235], [7.268, 0.29, 22.247], [5.523, 8.026, 22.822], [3.554, 8.923, 19.026], [3.739, 3.716, 19.993], [0.248, 4.017, 15.657], [2.069, 1.681, 18.733], [3.778, 9.212, 23.538], [0.009, 1.724, 16.889], [9.026, 1.622, 22.419], [0.217, 0.425, 18.439], [3.691, 4.657, 17.84], [3.772, 0.389, 18.358], [3.787, 5.584, 21.219], [5.755, 4.476, 18.059], [2.025, 1.626, 22.401], [0.212, 6.394, 19.286], [2.015, 7.119, 21.022], [9.186, 8.204, 15.147], [3.866, 1.143, 20.408], [9.119, 1.982, 18.813], [6.02, 9.717, 18.725], [2.035, 2.599, 20.572], [5.537, 4.598, 21.716], [7.6, 7.492, 14.062], [0.266, 0.288, 22.246], [5.517, 7.118, 21.016], [3.776, 6.771, 22.959], [5.524, 1.863, 18.513], [0.272, 9.208, 23.547], [1.446, 1.204, 14.665], [7.369, 0.715, 18.417], [7.266, 9.211, 23.547], [3.724, 6.306, 19.248], [2.036, 4.596, 21.717], [0.277, 6.767, 22.965], [7.287, 3.706, 20.234], [7.291, 5.582, 21.218], [0.291, 3.674, 20.014], [7.514, 1.575, 16.614], [6.467, 4.682, 15.623], [5.525, 9.691, 21.686], [5.953, 2.891, 16.528], [0.518, 8.942, 19.211], [10.426, 3.585, 17.704], [9.196, 7.807, 18.977], [5.538, 2.682, 20.56], [2.022, 8.021, 22.827], [1.484, 10.392, 12.503], [1.969, 9.041, 14.819], [0.309, 1.102, 20.434], [9.029, 7.115, 21.02], [9.02, 9.685, 21.701], [1.956, 7.576, 18.988], [3.219, 2.881, 14.153], [8.819, 9.812, 18.607], [10.404, 6.81, 14.709], [8.768, 4.566, 17.638], [4.714, 5.872, 14.506], [8.528, 5.882, 12.42], [5.754, 7.201, 17.195], [8.651, 7.375, 17.021], [9.691, 1.898, 14.791], [5.112, 7.588, 13.33]]}, "structure_after_r2SCAN": {"cell_angstrom": [10.5, 10.5, 29.0], "elements": "Si O Si O O O O Si Si Si O Si Si O O O O O Si O O O Si Si O O Si O O Si Si O Si O O O O O Si O O Si O O O O O Si Si O O O O Si Si O O O O O O Si Si O O O O Si O Si O O O Hf Hf O Hf Hf O Hf Hf O O O O O O O O O Hf Hf Hf O O O O O O O Hf Hf Hf Hf O O O O Hf O O O Hf O O Hf O O O O O Hf O O O O O Hf O O O O Hf O Hf Hf Hf Hf O O O O O Hf La O O O Dy Dy O O La O", "tags": "1111100100001101100111010101011000010011100001010010110000011100101110112221112112112111112221111212111212121111121222121121221211121111121112211111111111", "positions_angstrom": [[6.488, 6.559, 10.157], [9.127, 9.933, 13.54], [5.262, 4.14, 11.422], [4.98, 4.326, 13.003], [6.999, 0.698, 9.716], [4.228, 0.771, 6.4], [3.615, 0.023, 8.754], [0.777, 5.645, 10.153], [8.544, 1.323, 6.516], [1.654, 8.799, 7.02], [7.317, 7.693, 6.497], [6.32, 3.353, 6.552], [6.272, 8.776, 13.484], [8.123, 2.959, 10.235], [10.498, 6.438, 8.941], [5.384, 2.122, 14.761], [10.284, 5.574, 11.392], [3.289, 8.769, 6.851], [4.272, 9.977, 7.369], [6.048, 9.93, 14.664], [10.285, 2.227, 11.886], [6.868, 9.624, 12.237], [1.027, 1.058, 6.231], [6.696, 2.287, 9.588], [3.034, 5.487, 8.417], [5.622, 2.702, 10.746], [7.544, 6.204, 7.14], [7.482, 7.367, 11.098], [8.376, 9.32, 8.38], [2.088, 10.665, 13.914], [8.72, 2.746, 11.734], [3.107, 3.1, 7.526], [0.102, 6.146, 7.361], [7.594, 2.522, 5.967], [7.888, 10.376, 6.1], [7.982, 1.47, 12.49], [9.104, 5.886, 6.832], [1.35, 9.315, 8.562], [1.246, 1.509, 11.669], [9.145, 10.34, 10.767], [2.151, 6.496, 10.556], [2.081, 4.222, 8.061], [1.308, 1.248, 7.837], [0.946, 4.78, 7.054], [2.177, 1.953, 5.453], [2.38, 2.519, 12.079], [8.712, 1.345, 8.16], [4.936, 0.573, 14.943], [7.343, 9.203, 7.1], [6.665, 4.953, 6.559], [3.355, 6.348, 16.239], [1.139, 9.95, 5.973], [4.356, 0.476, 16.449], [3.533, 5.971, 9.877], [8.544, 0.18, 9.284], [5.803, 9.532, 7.492], [6.145, 2.661, 8.03], [0.892, 7.412, 6.712], [7.179, 6.339, 8.718], [8.547, 3.882, 12.859], [1.244, 4.159, 9.51], [1.234, 9.414, 16.243], [2.012, 0.276, 8.948], [4.918, 3.121, 5.715], [3.949, 4.626, 10.656], [10.025, 1.533, 5.871], [1.421, 0.95, 10.212], [8.29, 10.387, 12.202], [6.514, 5.138, 11.042], [3.613, 2.255, 6.226], [4.883, 6.913, 9.917], [3.698, 0.445, 13.861], [1.88, 10.138, 21.586], [8.886, 8.466, 22.716], [0.147, 6.03, 21.108], [10.18, 9.867, 16.123], [8.857, 3.159, 20.583], [7.033, 6.152, 17.145], [8.896, 5.04, 21.613], [1.282, 5.988, 15.532], [5.273, 8.293, 18.865], [7.137, 7.221, 22.844], [1.312, 7.899, 16.872], [7.118, 1.664, 20.334], [5.385, 2.074, 22.29], [1.834, 10.47, 17.313], [7.19, 7.061, 19.176], [2.447, 5.404, 14.099], [1.5, 5.053, 17.545], [3.832, 3.57, 16.412], [3.628, 0.739, 22.123], [7.129, 0.738, 22.134], [5.384, 8.475, 22.709], [3.442, 9.358, 18.98], [3.597, 4.151, 19.879], [0.051, 4.357, 15.545], [1.941, 2.084, 18.622], [3.639, 9.661, 23.426], [-0.127, 2.063, 16.784], [8.887, 2.07, 22.306], [0.085, 0.824, 18.358], [3.553, 5.088, 17.702], [3.643, 0.791, 18.261], [3.647, 6.033, 21.106], [5.615, 4.878, 17.95], [1.886, 2.074, 22.288], [0.094, 6.811, 19.184], [1.876, 7.568, 20.909], [9.085, 8.475, 15.05], [3.741, 1.576, 20.298], [8.999, 2.401, 18.711], [5.894, 10.137, 18.634], [1.892, 3.037, 20.45], [5.397, 5.047, 21.603], [7.461, 7.748, 14.071], [0.126, 0.736, 22.133], [5.378, 7.567, 20.904], [3.637, 7.219, 22.847], [5.391, 2.278, 18.385], [0.132, 9.656, 23.434], [1.385, 1.445, 14.62], [7.247, 1.121, 18.319], [7.126, 9.659, 23.435], [3.57, 6.736, 19.127], [1.896, 5.044, 21.605], [0.137, 7.216, 22.853], [7.147, 4.147, 20.134], [7.152, 6.031, 21.106], [0.154, 4.11, 19.919], [7.405, 1.982, 16.527], [6.368, 5.074, 15.516], [5.386, 10.139, 21.574], [5.841, 3.289, 16.417], [0.354, 9.362, 19.166], [10.257, 3.957, 17.555], [9.071, 8.206, 18.867], [5.399, 3.126, 20.431], [1.883, 8.47, 22.715], [1.372, 10.573, 12.49], [1.931, 9.308, 14.798], [0.175, 1.538, 20.33], [8.89, 7.563, 20.908], [8.88, 10.134, 21.589], [1.83, 8.052, 18.895], [3.112, 3.126, 14.031], [8.687, 10.216, 18.472], [10.272, 7.067, 14.55], [8.605, 4.954, 17.568], [4.584, 6.123, 14.374], [8.55, 6.046, 12.427], [5.624, 7.614, 17.102], [8.543, 7.73, 16.937], [9.582, 2.098, 14.678], [4.974, 7.887, 13.294]]}, "notes_on_the_results": {"known_limit": "Where our DFT code holds a lanthanide's 4f shell in the core, it uses pslibrary's PAW files with an added f projector. That projector was set by agreement with VASP, so a repeat in VASP isn't wholly independent. "}, "run_times": ["melt and quench of 2 cells with the learned potential PET-MAD, 64 runs (154 atoms): 1,974 to 5,751 s each on 4 vCPUs (AMD EPYC, Intel Xeon).", "r²SCAN relaxation in our DFT code, 128 runs (154 atoms): 101 to 719 s each on 16 vCPUs (AMD EPYC, Intel Xeon).", "HSE06 single point in our DFT code, 4 runs (154 atoms): 476 to 935 s each on 16 vCPUs (AMD EPYC, Intel Xeon)."]}